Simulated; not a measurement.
{"formula": "SrMgH4", "space_group": "Cmc2_1", "property": "elastic stiffness", "method": {"name": "r²SCAN, from the stresses under strains of about 1% with the atoms relaxed, at 0 K", "program": "dft", "known_error": "In our tests of r²SCAN on semiconductors and insulators without moments, the bulk modulus was typically 6% from the measured one (167 crystals), and the shear modulus 4%, mostly too high (57)."}, "notes": ["The constants are the independent ones, in Voigt's notation, with x along a and y in the plane of a and b.", "The first three moduli are a polycrystal's, as Hill's means of Reuss's and Voigt's bounds, and they give the sound speeds and the Debye temperature. The hydrostatic bulk modulus is a single crystal's, in the limit of zero pressure. The minimum conductivity is Cahill's estimate of what vibrations alone would carry in the same solid fully disordered, at high temperature, and isn't the crystal's.", "An elastically stable crystal can still have unstable vibrations.", "The remaining notes are on the crystal's structure and ground state.", "The gap in r²SCAN is typically 20 to 30% too narrow, by our tests."], "caution": "The crystal's structure or ground state is in some doubt; see the notes after the results.", "structure": {"cell": {"a": 3.956, "b": 13.513, "c": 5.562}, "sites": [["Sr", "4a", 0, 0.1515, 0], ["Mg", "4a", 0, 0.4153, 0.0444], ["H", "4a", 0, 0.0752, 0.5733], ["H", "4a", 0, 0.3, 0.2464], ["H", "4a", 0, 0.3338, 0.7682], ["H", "4a", 0, 0.4616, 0.3858]], "relaxed_in": "r²SCAN", "starting_structure": "a calculated one from the Materials Project"}, "values": {"bulk_modulus_GPa": 40.5, "shear_modulus_GPa": 28.9, "young_modulus_GPa": 70.0, "poisson_ratio": 0.21, "elastically_stable": true, "elastic_constants_GPa": {"C11": 98.5, "C12": 18.7, "C13": 39.3, "C22": 63.8, "C23": 19.4, "C33": 60.8, "C44": 23.6, "C55": 49.7, "C66": 32.3}, "density_g_per_cm3": 2.59, "hydrostatic_bulk_modulus_GPa": 39.1, "bulk_modulus_bounds_GPa": [39.1, 42.0], "shear_modulus_bounds_GPa": [26.9, 30.8], "universal_anisotropy_index": 0.8, "bulk_over_shear_modulus": 1.4, "young_moduli_along_x_y_z_GPa": [72.4, 57.1, 42.8], "linear_compressibilities_along_x_y_z_per_TPa": [3.88, 11.4, 10.3], "longitudinal_sound_speed_km_per_s": 5.52, "transverse_sound_speed_km_per_s": 3.34, "mean_sound_speed_km_per_s": 3.69, "debye_temperature_K": 475, "minimum_lattice_thermal_conductivity_W_per_m_K": 1.3}, "ground_state": {"method": "r²SCAN", "program": "dft", "energy_above_hull_meV_per_atom": 0, "magnetic_order": "none"}, "notes_on_the_results": {"notes": ["The remaining notes are on the crystal's structure and ground state.", "Learned potentials relaxed some other structures of this formula and put them higher, and DFT didn't calculate them, so one may still be lower."]}, "run_times": {"this_property": ["r²SCAN relaxation in a fixed cell for the elastic constants, 4 runs (12 atoms, 144 k-points): from 6 s to 10 s (both of those: 4 steps) on 16 vCPUs, summing to 35 s.", "r²SCAN relaxation in a fixed cell for the elastic constants, 3 runs (12 atoms, 144 k-points): from 12 s (2 steps) to 37 s (4 steps) on 4 vCPUs (Intel Xeon), summing to 85 s.", "Together these used 15 vCPU-minutes."]}}